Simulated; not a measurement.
{"formula": "EuSbO2Cl", "space_group": "Cmcm", "property": "relaxed structure and formation energy", "method": {"name": "r²SCAN", "program": "dft", "known_error": "On oxides and halides in our tests, it missed measured formation enthalpies by 0.07 eV per atom and volumes by 1% on average. Its competing phases and elements may have used any of our builds. Put on one zero, their energies agreed within 0.13 meV per atom in nine of ten, but about one magnetic run in fifty ended in another state."}, "notes": ["A learned potential took the relaxation's first steps, and DFT finished it. No distortion of lower symmetry was looked for, except any that an order of spins or orbitals brings, so the crystal may be unstable against one.", "The values with spin–orbit coupling rest on a further run, with no atom moved and the spins started along c. All the others leave it out.", "The hull is built from a list of measured and predicted phases of these elements, in the same method. Most of those were relaxed by a learned potential and then loosely by DFT, which in a few left the potential's cell as it was.", "Our list of phases has no other structure of this formula, so none was compared.", "r²SCAN can make the volume of a compound of divalent Eu 5% too small.", "With spin–orbit coupling a gap in r²SCAN is usually too narrow, so it needn't be nearer the real one than the gap without.", "r²SCAN can choose the wrong magnetic order, or give one to a crystal that really has none."], "caution": "Some of these results are doubtful; see the notes after them.", "values": {"formation_energy_eV_per_atom": -2.273, "energy_above_hull_meV_per_atom": 8, "cohesive_energy_eV_per_atom": 4.61, "band_gap_eV": 0.57, "gap_is_direct": false, "least_direct_gap_eV": 0.58, "density_g_per_cm3": 6.16, "volume_Å3_per_atom": 18.38, "magnetic_order": "ferromagnetic", "kind_of_order_is_decided_in_this_method": false, "net_moment_μB_per_formula_unit": 7.0, "formation_energy_with_spin_orbit_eV_per_atom": -2.263, "band_gap_with_spin_orbit_eV": 0.32, "dimensions_of_bonding": 3, "is_polar": false, "nearest_neighbours_Å": {"Sb–O": 2.08, "Eu–O": 2.53, "Eu–Cl": 3.08}, "neighbours": {"Eu": "4 O at 2.53 Å and 4 Cl (2 at 3.08 and 2 at 3.25 Å)", "Sb": "4 O at 2.08 Å [SbO₄, all to one side, with angles of 76, 81 and 127°]", "O": "2 Sb at 2.08 Å (104° apart) and 2 Eu at 2.53 Å", "Cl": "4 Eu (2 at 3.08 and 2 at 3.25 Å)"}, "shortest_distances_of_other_pairs_Å": {"Sb–Sb": 3.29, "Eu–Sb": 3.59, "Eu–Eu": 4.0}, "lowest_mixture_of_other_formulas": [{"formula": "Eu5Sb3O14", "space_group": "R-3m", "share_of_atoms": 0.474, "formation_energy_eV_per_atom": -2.626, "structure_is_by_analogy": true}, {"formula": "Eu6Cl13", "space_group": "C2/c", "share_of_atoms": 0.292, "formation_energy_eV_per_atom": -2.754, "structure_is_by_analogy": true}, {"formula": "Sb2O3", "space_group": "Fd-3m", "share_of_atoms": 0.164, "formation_energy_eV_per_atom": -1.406, "structure_is_from": "the Materials Project"}, {"formula": "Sb", "share_of_atoms": 0.07}], "energy_above_that_mixture_meV_per_atom": 8}, "structure": {"cell": {"a": 5.646, "b": 11.964, "c": 5.442}, "sites": [["Eu", "4c", 0, 0.1225, 0.25], ["Sb", "4c", 0, 0.4223, 0.25], ["O", "8e", 0.2739, 0, 0], ["Cl", "4c", 0, 0.7565, 0.25]], "relaxed_in": "r²SCAN", "before_relaxation": {"source": "a calculated one, made by putting other elements into a structure from the Materials Project or the Crystallography Open Database and relaxing it with the learned potential PET-OMat", "space_group": "Cmcm", "cell": {"a": 5.678, "b": 12.232, "c": 5.485}, "sites": [["Eu", "4c", 0, 0.1189, 0.25], ["Sb", "4c", 0, 0.4219, 0.25], ["O", "8e", 0.2707, 0, 0], ["Cl", "4c", 0, 0.7558, 0.25]]}}, "notes_on_the_results": {"notes": ["Through its 4 O and 4 Cl, Eu shares edges with 6 Eu and 2 Sb, and corners with 4 Eu and 4 Sb. Through its 4 O, Sb shares edges with 2 Eu and 2 Sb, and corners with 4 Eu.", "The formation energy is relative to distorted bcc Eu (antiferromagnetic in r²SCAN), rhombohedral Sb, O₂ molecules and Cl₂ molecules.", "The relaxed crystal is itself among the listed phases, one built by analogy with a form of BaSbO₂Cl.", "Going by its formulas, the lowest mixture of competing phases holds more trivalent Eu than the crystal does. r²SCAN binds that ion too weakly, and so puts the crystal too low against that mixture.", "The magnetic order is undecided, since the lowest states are too close to rank with confidence.", "The band gap is indirect, from Γ to a point near k = (0.35, 0, 0). Both edges of the gap belong to the majority spin. The least direct gap within one spin lies at a point near k = (0.35, 0, 0). r²SCAN puts europium's filled 4f states too high, so the real gap may be much wider than r²SCAN's. Here k is in the reciprocal axes of the conventional cell."]}, "run_times": {"relaxation_and_ground_state": ["r²SCAN single point, 10 runs (10 atoms, spin-polarised): from 18 s (90 k-points, light settings) to 45 s (200 k-points) on 4 vCPUs (Intel Xeon), summing to 4.8 min.", "r²SCAN single point, 7 runs (20 atoms, spin-polarised, light settings): from 7 s (60 k-points) to 42 s (64 k-points) on 16 vCPUs, summing to 1.9 min.", "r²SCAN relaxation (10 atoms, 90 k-points, spin-polarised, 6 steps): 12 s on 16 vCPUs (Intel Xeon).", "r²SCAN single point with band energies, 2 runs (10 atoms, 200 k-points, spin-polarised): 15 s (bands at 134 k-points) and 22 s (bands at 41 k-points) on 16 vCPUs (Intel Xeon).", "r²SCAN single point with band energies, 2 runs (10 atoms, spin-polarised): 23 s (96 k-points, bands at 16 k-points) and 53 s (200 k-points, bands at 17 k-points) on 4 vCPUs (Intel Xeon).", "r²SCAN+SOC single point with band energies, 2 runs (10 atoms, 96 k-points): 31 s (with a search for the band edges over many further k-points) and 35 s (bands at 16 k-points) on 16 vCPUs (Intel Xeon).", "Together these used 86 vCPU-minutes."]}}